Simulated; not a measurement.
{"formula": "Cs2TiP4O13", "space_group": "P-1", "property": "electric field gradients and quadrupole couplings", "method": {"name": "r²SCAN", "program": "dft", "known_error": "In our tests on 74 crystals, 83 quadrupole couplings of various elements lay typically 10% from the measured ones, and within 25% four times in five, though small ones can be far off."}, "notes": ["The gradients are for atoms at rest. Vzz is the tensor's principal value of largest size. A coupling is the size of eQVzz/h, for the isotope's tabulated quadrupole moment Q (Stone, IAEA, INDC(NDS)-0833, 2021). A site's number counts its element's sites in the structure's order.", "The remaining notes are on the crystal's structure and ground state.", "In a wide-gap oxide of Ti, V, Nb, Ta, Mo or W, the gap in r²SCAN is typically 0 to 15% below the measured edge of absorption, by our tests."], "caution": "Some of these results are doubtful; see the notes after them.", "values": {"sites": {"Cs1": {"Vzz_1e21_V_per_m2": 8.0, "asymmetry": 0.6, "isotope": "133Cs", "quadrupole_coupling_size_MHz": 0.664, "highest_NQR_line_MHz": 0.137}, "Cs2": {"Vzz_1e21_V_per_m2": 8.21, "asymmetry": 0.31, "isotope": "133Cs", "quadrupole_coupling_size_MHz": 0.681, "highest_NQR_line_MHz": 0.144}, "Ti": {"Vzz_1e21_V_per_m2": -2.51, "asymmetry": 0.77, "Vzz_axis": "at 33° to its shortest bond (to O)", "isotope": "49Ti", "quadrupole_coupling_size_MHz": 15.0, "highest_NQR_line_MHz": 3.0}, "P1": {"Vzz_1e21_V_per_m2": -7.16, "asymmetry": 0.43}, "P2": {"Vzz_1e21_V_per_m2": -6.87, "asymmetry": 0.45}, "P3": {"Vzz_1e21_V_per_m2": 6.4, "asymmetry": 0.87}, "P4": {"Vzz_1e21_V_per_m2": 6.42, "asymmetry": 0.91}, "O1": {"Vzz_1e21_V_per_m2": 13.6, "asymmetry": 0.35, "isotope": "17O", "quadrupole_coupling_size_MHz": 8.43, "highest_NQR_line_MHz": 2.47}, "O2": {"Vzz_1e21_V_per_m2": 9.01, "asymmetry": 0.25, "isotope": "17O", "quadrupole_coupling_size_MHz": 5.58, "highest_NQR_line_MHz": 1.65}, "O3": {"Vzz_1e21_V_per_m2": 9.12, "asymmetry": 0.23, "isotope": "17O", "quadrupole_coupling_size_MHz": 5.65, "highest_NQR_line_MHz": 1.68}, "O4": {"Vzz_1e21_V_per_m2": 9.05, "asymmetry": 0.25, "isotope": "17O", "quadrupole_coupling_size_MHz": 5.6, "highest_NQR_line_MHz": 1.66}, "O5": {"Vzz_1e21_V_per_m2": 9.4, "asymmetry": 0.1, "isotope": "17O", "quadrupole_coupling_size_MHz": 5.82, "highest_NQR_line_MHz": 1.74}, "O6": {"Vzz_1e21_V_per_m2": 7.36, "asymmetry": 0.14, "isotope": "17O", "quadrupole_coupling_size_MHz": 4.56, "highest_NQR_line_MHz": 1.36}, "O7": {"Vzz_1e21_V_per_m2": 7.67, "asymmetry": 0.18, "isotope": "17O", "quadrupole_coupling_size_MHz": 4.75, "highest_NQR_line_MHz": 1.41}, "O8": {"Vzz_1e21_V_per_m2": 7.53, "asymmetry": 0.09, "isotope": "17O", "quadrupole_coupling_size_MHz": 4.66, "highest_NQR_line_MHz": 1.39}, "O9": {"Vzz_1e21_V_per_m2": 9.06, "asymmetry": 0.22, "isotope": "17O", "quadrupole_coupling_size_MHz": 5.61, "highest_NQR_line_MHz": 1.67}, "O10": {"Vzz_1e21_V_per_m2": 9.29, "asymmetry": 0.17, "isotope": "17O", "quadrupole_coupling_size_MHz": 5.75, "highest_NQR_line_MHz": 1.72}, "O11": {"Vzz_1e21_V_per_m2": 13.7, "asymmetry": 0.36, "isotope": "17O", "quadrupole_coupling_size_MHz": 8.48, "highest_NQR_line_MHz": 2.48}, "O12": {"Vzz_1e21_V_per_m2": 7.39, "asymmetry": 0.13, "isotope": "17O", "quadrupole_coupling_size_MHz": 4.58, "highest_NQR_line_MHz": 1.37}, "O13": {"Vzz_1e21_V_per_m2": 12.8, "asymmetry": 0.51, "isotope": "17O", "quadrupole_coupling_size_MHz": 7.91, "highest_NQR_line_MHz": 2.27}}}, "structure": {"cell": {"a": 5.151, "b": 8.012, "c": 15.839, "alpha": 84.51, "beta": 84.09, "gamma": 80.34}, "sites": [["Cs", "2i", 0.1771, 0.2449, 0.4886], ["Cs", "2i", 0.231, 0.1977, 0.9702], ["Ti", "2i", 0.0543, 0.4363, 0.2398], ["P", "2i", 0.1663, 0.9114, 0.695], ["P", "2i", 0.1845, 0.8207, 0.2134], ["P", "2i", 0.3768, 0.7272, 0.8511], ["P", "2i", 0.4793, 0.5939, 0.3367], ["O", "2i", 0.0134, 0.0981, 0.711], ["O", "2i", 0.0387, 0.2078, 0.2917], ["O", "2i", 0.0644, 0.6692, 0.1925], ["O", "2i", 0.2118, 0.5925, 0.8328], ["O", "2i", 0.2245, 0.4735, 0.673], ["O", "2i", 0.2386, 0.9429, 0.1413], ["O", "2i", 0.2887, 0.8091, 0.9312], ["O", "2i", 0.3133, 0.9209, 0.6106], ["O", "2i", 0.3223, 0.4602, 0.3117], ["O", "2i", 0.3296, 0.3507, 0.1544], ["O", "2i", 0.3513, 0.8688, 0.7706], ["O", "2i", 0.38, 0.66, 0.4199], ["O", "2i", 0.4423, 0.7462, 0.2601]], "relaxed_in": "r²SCAN", "starting_structure": "a measured one from the Crystallography Open Database"}, "ground_state": {"method": "r²SCAN", "program": "dft", "energy_above_hull_meV_per_atom": 0, "magnetic_order": "none"}, "notes_on_the_results": {"notes": ["Where the asymmetry is near 1, Vzz's sign and axis say little."]}, "run_times": {"this_property": ["r²SCAN single point with electric field gradients (40 atoms, 80 k-points): 26 s on 16 vCPUs (AMD EPYC)."]}}